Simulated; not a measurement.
{"formula": "Rh2CrSb", "space_group": "I4/mmm", "property": "altermagnetism and spin splitting", "method": {"name": "r²SCAN", "program": "dft", "known_error": "Its classing of a given order agreed with a second analysis for all 137 antiferromagnets in our tests, so it is as sure as the calculated order and structure."}, "notes": ["The values leave out spin–orbit coupling.", "The remaining notes are on the crystal's structure and ground state.", "r²SCAN can give a metal moments that are too large, or that the real one lacks, and can choose the wrong order."], "values": {"is_altermagnet": false, "largest_spin_moment_within_a_sphere_μB": 3.36}, "structure": {"cell": {"a": 4.101, "c": 7.251}, "sites": [["Rh", "4d", 0, 0.5, 0.25], ["Cr", "2a", 0, 0, 0], ["Sb", "2b", 0, 0, 0.5]], "relaxed_in": "r²SCAN", "starting_structure": "a calculated one from the Alexandria database"}, "ground_state": {"method": "r²SCAN", "program": "dft", "energy_above_hull_meV_per_atom": 0, "magnetic_order": "antiferromagnetic"}, "notes_on_the_results": {"notes": ["In the calculated order, spins are parallel out to 4.10 Å, and opposed in all of the Cr–Cr pairs at 4.64 Å and in none at 5.80 Å. The real crystal's pattern can be another.", "It isn't an altermagnet, since a translation takes one spin's atoms to the other's, which makes the two spins' bands the same at every k-point. None of the orders that were searched is one."]}}